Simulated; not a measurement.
{"formula": "Nb5Ge3", "space_group": "I4/mcm", "property": "surface energy and work function", "of": {"face": "(1 0 1)", "termination": "half a plane of Ge, with Nb at 0.38 Å beneath it as cut"}, "method": {"name": "r²SCAN on a slab", "program": "dft", "known_error": "In our r²SCAN tests, work functions were 0.2 eV too low on average and up to 0.7 (37 faces of 16 crystals), and five elements' mean surface energies within 21% of measurement; compounds' are untested."}, "notes": ["The surface stress is rough: in our test on one face of a metal, it went from 0.8 to 1.9 N/m with the mesh and the thickness.", "The cut leaves half of one plane on each side, and a face that ends in a whole plane can have very different values.", "The cut breaks 28.3 Nb–Ge (2.60 to 3.01 Å) and 26.1 Nb–Nb (3.09 to 3.54 Å) bonds per nm², for the two new faces together.", "The slab is bare and stoichiometric. A learned potential (PET-OMat) chose its cut and starting positions, from which r²SCAN relaxed it. A reconstruction may have been missed, and no other thickness was tried."], "structure": {"cell": {"a": 6.685, "c": 12.029}, "sites": [["Nb", "4c", 0, 0, 0], ["Nb", "16l", 0.1633, 0.6633, 0.1521], ["Ge", "4a", 0, 0, 0.25], ["Ge", "8h", 0.3656, 0.8656, 0]], "relaxed_in": "r²SCAN", "starting_structure": "a calculated one from the Materials Project", "slab": {"atoms": 64, "thickness_A": 11.7, "surface_cell": {"a": 6.68, "b": 13.76, "gamma": 90.0}}}, "values": {"surface_energy_J_per_m2": 2.31, "work_function_eV": 4.12, "tensile_surface_stress_averaged_over_directions_N_per_m": 2.1, "outer_atoms_move_out_from_slab_middle_A": {"Ge": -0.21}}, "ground_state": {"method": "r²SCAN", "program": "dft", "energy_above_hull_meV_per_atom": 0, "magnetic_order": "none"}, "notes_on_the_results": {"notes": ["Another cut of this face gives 2.3 J/m²."]}, "run_times": {"this_property": ["The learned potential PET-OMat, first guess at the structure, which DFT may not use (16 atoms): 17 s on 4 vCPUs (AMD EPYC).", "The learned potential PET-OMat, screening and relaxations of candidate slabs, 4 runs (at most 112 atoms): from 55 s (1 face) to 4.1 min (13 faces) on 16 vCPUs, summing to 7.6 min.", "r²SCAN relaxation in a fixed cell, 4 runs (cell with vacuum): from 34 s (32 atoms, 36 k-points, 5 steps) to 3.4 min (48 atoms, 20 k-points, 5 steps) on 16 vCPUs, summing to 8.3 min.", "r²SCAN single point, 8 runs: from 20 s (32 atoms, 81 k-points, cell with vacuum) to 3.5 min (64 atoms, 36 k-points, cell with vacuum) on 16 vCPUs (AMD EPYC), summing to 13 min.", "Together these used 7.8 vCPU-hours.", "These runs were for 4 cuts of its faces together."]}}